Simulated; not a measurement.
{"formula": "Ta10Nb", "space_group": "C2/m", "property": "relaxed structure and formation energy", "method": {"name": "r²SCAN", "program": "dft", "known_error": "On alloys and other crystals with few anions or none in our tests, it missed measured formation enthalpies by 0.05 eV per atom and volumes by 1.5% on average. Its competing phases and elements may have used one too. Put on one zero, their energies agreed within 0.13 meV per atom in nine of ten, but about one magnetic run in fifty ended in another state."}, "notes": ["A learned potential took the relaxation's first steps, and DFT finished it. No distortion of lower symmetry was looked for, except any that an order of spins or orbitals brings, so the crystal may be unstable against one.", "The values with spin–orbit coupling rest on a further run, with no atom moved. All the others leave it out.", "The hull is built from a list of measured and predicted phases of these elements, in the same method. Most of those were relaxed by a learned potential and then loosely by DFT, which in a few left the potential's cell as it was.", "In our tests the cohesive energies of 22 transition metals missed by 0.4 eV per atom on average, and a compound carries its elements' errors in proportion.", "The states at the Fermi level are averaged over about 0.1 eV.", "A label such as Ta1 counts that element's sites, in the structure's order.", "The formation energy is relative to bcc Ta and bcc Nb.", "Our list of phases has no other structure of this formula, so none was compared."], "structure": {"cell": {"a": 16.858, "b": 3.302, "c": 7.391, "beta": 105.22}, "sites": [["Ta", "4i", 0.0911, 0, 0.4581], ["Ta", "4i", 0.1824, 0, 0.9083], ["Ta", "4i", 0.2719, 0, 0.3632], ["Ta", "4i", 0.3643, 0, 0.8185], ["Ta", "4i", 0.455, 0, 0.2708], ["Nb", "2a", 0, 0, 0]], "relaxed_in": "r²SCAN", "before_relaxation": {"source": "a guess, made by putting other elements into another crystal's structure, and relaxing or resizing it with learned potentials", "space_group": "C2/m", "cell": {"a": 16.879, "b": 3.309, "c": 7.417, "beta": 105.31}, "sites": [["Ta", "4i", 0.0912, 0, 0.4591], ["Ta", "4i", 0.1825, 0, 0.9084], ["Ta", "4i", 0.2716, 0, 0.3627], ["Ta", "4i", 0.3642, 0, 0.8181], ["Ta", "4i", 0.4549, 0, 0.2714], ["Nb", "2a", 0, 0, 0]]}}, "values": {"formation_energy_eV_per_atom": 0.0, "energy_above_hull_meV_per_atom": 9, "cohesive_energy_eV_per_atom": 7.82, "band_gap_eV": 0.0, "states_at_fermi_level_per_eV_per_atom": 1.24, "unenhanced_sommerfeld_coefficient_mJ_per_K2_per_mol_of_atoms": 2.93, "density_g_per_cm3": 15.91, "volume_Å3_per_atom": 18.05, "magnetic_order": "none", "formation_energy_with_spin_orbit_eV_per_atom": -0.001, "band_gap_with_spin_orbit_eV": 0.0, "states_at_fermi_level_with_spin_orbit_per_eV_per_atom": 1.27, "dimensions_of_bonding": 3, "is_polar": false, "nearest_neighbours_Å": {"Ta–Nb": 2.85, "Ta–Ta": 2.85}, "neighbours": {"Ta1": "13 Ta (8 at 2.86 to 2.88 and 5 at 3.28 to 3.30 Å) and 1 Nb at 3.33 Å", "Ta2": "13 Ta (8 at 2.85 to 2.87 and 5 at 3.28 to 3.30 Å) and 1 Nb at 3.32 Å", "Ta3": "14 Ta (8 at 2.85 to 2.86 and 6 at 3.30 to 3.33 Å)", "Ta4": "2 Nb at 2.85 Å and 12 Ta (6 at 2.86 to 2.88 and 6 at 3.28 to 3.32 Å)", "Ta5": "2 Nb at 2.85 Å and 12 Ta (6 at 2.86 to 2.87 and 6 at 3.28 to 3.33 Å)", "Nb": "12 Ta (8 at 2.85, 2 at 3.32 and 2 at 3.33 Å) and 2 Nb at 3.30 Å"}, "lowest_mixture_of_other_formulas": [{"formula": "Ta", "space_group": "P-42_1m", "share_of_atoms": 0.849, "formation_energy_eV_per_atom": -0.01, "lies_below_the_elements_reference": true, "structure_is_from": "the Materials Project"}, {"formula": "Ta2Nb3", "space_group": "C2/m", "share_of_atoms": 0.151, "formation_energy_eV_per_atom": -0.005, "structure_is_by_analogy": true}], "energy_above_that_mixture_meV_per_atom": 9}, "notes_on_the_results": {"notes": ["The relaxed crystal is itself among the listed phases, one built by analogy with a form of Ta₂NbW₈.", "No lower state came from starting with parallel or opposed spins."]}, "run_times": {"relaxation_and_ground_state": ["The learned potential PET-MAD, first guess at the structure, which DFT may not use (11 atoms): 15 s on 4 vCPUs (AMD EPYC).", "r²SCAN single point, 2 runs (11 atoms): 14 s (192 k-points, light settings) and 15 s (60 k-points, spin-polarised) on 4 vCPUs (AMD EPYC).", "r²SCAN single point, 21 runs (11 atoms): from 7 s to 18 s (both of those: 192 k-points, spin-polarised, light settings) on 16 vCPUs (AMD EPYC), summing to 3.9 min.", "r²SCAN relaxation, 2 runs (11 atoms): 8 s (225 k-points, 5 steps) and 13 s (450 k-points, 4 steps) on 16 vCPUs (AMD EPYC).", "r²SCAN single point with band energies (11 atoms, 240 k-points, bands at 386 k-points): 15 s on 16 vCPUs (Intel Xeon).", "r²SCAN single point with density of states (11 atoms, 96 k-points, 768-point k-mesh for the density of states): 14 s on 16 vCPUs (AMD EPYC).", "r²SCAN+SOC single point with density of states (11 atoms, 96 k-points, 768-point k-mesh for the density of states): 32 s on 16 vCPUs (AMD EPYC).", "Together these used 86 vCPU-minutes."]}}